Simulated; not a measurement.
{"formula": "La2ZnO4", "space_group": "C2/m", "property": "Seebeck coefficient against doping and temperature", "of": {"carriers": "electrons"}, "method": {"name": "Boltzmann equation at a constant relaxation time, on HSE06's bands with spin–orbit coupling, as our own script fitted them to its levels and r²SCAN's", "program": "The DFT code and BoltzTraP2 26.3.1", "known_error": "In our only tests with gaps over 1 eV in r²SCAN, on three oxides and TiCoSb, whose gaps reach 2.2 eV, it fell short of all 14 measured coefficients, typically by a third. Our checks add no k-points between the lines that a note describes, so a value can occasionally be off by several times what they show, above all where many bands cross near an edge, as in a supercell."}, "notes": ["Each mass is that of one parabolic band with as many electrons and the same conductivity or Seebeck coefficient.", "The values without an axis are for grains of all orientations side by side. In so low a symmetry the axes are the conductivity's principal ones, which are found anew at each doping and temperature.", "While one sign of carrier conducts, the coefficient depends on how the relaxation time changes with energy, and not on its length. The second set of values has scattering in proportion to the density of states, which in doped crystals missed measurements by more, nearly always falling short, and sometimes had the wrong sign.", "The highest power factor is sought among the dopings of 10¹⁷ to 10²¹ per cm³ that give the coefficient the carriers' own sign, and leave the Fermi level within 0.5 eV of the gap.", "Doping only moves the Fermi level in the static crystal's bands, which is crude at 10²¹ per cm³. Phonon drag and polarons are left out, and whether the crystal can be so doped or so heated isn't calculated.", "The remaining notes are on the crystal's structure and ground state.", "The gap in r²SCAN is typically 20 to 30% too narrow, by our tests."], "caution": "Some of these results are doubtful; see the notes after them.", "structure": {"cell": {"a": 13.957, "b": 3.816, "c": 10.078, "beta": 118.47}, "sites": [["La", "4i", 0.1161, 0, 0.4512], ["La", "4i", 0.3482, 0, 0.1868], ["Zn", "4i", 0.341, 0, 0.7846], ["O", "4i", 0.0756, 0, 0.6561], ["O", "4i", 0.2588, 0, 0.3637], ["O", "4i", 0.2907, 0, 0.9221], ["O", "4i", 0.4447, 0, 0.7211]], "relaxed_in": "r²SCAN", "starting_structure": "a guess, made by putting other elements into another crystal's structure, and relaxing or resizing it with learned potentials"}, "values": {"net_doping_per_cm3": [1e+18, 1e+19, 1e+20, 1e+21], "seebeck_coefficient_microvolt_per_K": {"300 K": [-413, -222, -74, null], "600 K": [-504, -308, -132, null], "900 K": [-557, -360, -174, null]}, "seebeck_coefficient_with_scattering_by_density_of_states_microvolt_per_K": {"300 K": [-367, -179, -47, null], "600 K": [-455, -260, -91, null], "900 K": [-504, -308, -126, null]}, "seebeck_coefficient_by_axis_microvolt_per_K": {"best conducting": {"300 K": [-413, -221, -74, null], "600 K": [-504, -309, -133, null], "900 K": [-559, -362, -177, null]}, "second": {"300 K": [-413, -222, -73, null], "600 K": [-503, -308, -131, null], "900 K": [-554, -357, -170, null]}, "third": {"300 K": [-414, -222, -74, null], "600 K": [-504, -308, -132, null], "900 K": [-557, -360, -174, null]}}, "conductivity_over_relaxation_time_1e18_per_ohm_m_s": {"300 K": [0.051, 0.51, 4.8, null], "600 K": [0.049, 0.49, 4.7, null], "900 K": [0.047, 0.47, 4.5, null]}, "conductivity_over_relaxation_time_by_axis_1e18_per_ohm_m_s": {"best conducting": {"300 K": [0.056, 0.55, 5.2, null], "600 K": [0.053, 0.53, 5.1, null], "900 K": [0.051, 0.51, 4.9, null]}, "second": {"300 K": [0.052, 0.52, 4.9, null], "600 K": [0.05, 0.5, 4.7, null], "900 K": [0.047, 0.47, 4.5, null]}, "third": {"300 K": [0.046, 0.46, 4.3, null], "600 K": [0.044, 0.44, 4.2, null], "900 K": [0.042, 0.42, 4.0, null]}}, "fermi_level_above_the_conduction_band_bottom_eV": {"300 K": [-0.06, 0.01, 0.14, null], "600 K": [-0.17, -0.05, 0.12, null], "900 K": [-0.31, -0.13, 0.09, null]}, "conductivity_mass_in_electron_masses": {"300 K": [0.55, 0.55, 0.58, null], "600 K": [0.57, 0.58, 0.6, null], "900 K": [0.6, 0.61, 0.63, null]}, "seebeck_mass_in_electron_masses": {"300 K": [0.54, 0.54, 0.55, null], "600 K": [0.54, 0.54, 0.55, null], "900 K": [0.54, 0.54, 0.55, null]}, "highest_power_factor_over_relaxation_time_1e10_W_per_m_K2_s": {"300 K": 3.0, "600 K": 8.2, "900 K": 14}, "doping_at_that_power_factor_per_cm3": {"300 K": 4e+19, "600 K": 9e+19, "900 K": 1e+20}, "seebeck_coefficient_at_that_power_factor_microvolt_per_K": {"300 K": -130, "600 K": -137, "900 K": -149}, "gap_of_these_bands_eV": 4.62}, "ground_state": {"method": "r²SCAN", "program": "dft", "energy_above_hull_meV_per_atom": 47, "magnetic_order": "none"}, "notes_on_the_results": {"notes": ["The bands are r²SCAN's, corrected by a fit to HSE06's own levels at 41 k-points. Near the edges the fit misses a point that is left out of it by about 5 meV, on average.", "The bands have a gap of 4.62 eV, against a gap of 3.57 eV in r²SCAN with spin–orbit coupling. HSE06 places f bands only roughly, so these results would be unreliable if the narrow f bands of La lay near a band edge, which this calculation doesn't tell.", "Within 0.3 eV of their bottom, the conduction bands have minima at Γ (one valley).", "The sums count the calculated bands' states within 1.2 eV of the band edges, with BoltzTraP2's limit on the Fermi function's argument (fd._FD_XMAX) set to 60. For the second set, our script finds the mean squared velocity at each energy in bins of 0.005 meV, on up to eight randomly shifted k-meshes.", "BoltzTraP2 interpolated the bands from 1,944 k-points that symmetry leaves distinct, and misses further points near the edges by about 1 meV. The crystal's lattice planes lie up to 8.9 Å apart, so each k-point near a band edge was put on a line of 16 across the zone, at right angles to those planes. As a check, the sums were repeated with lines of half as many, and with a Fourier series that is smoother from one line to the next, each time with other random shifts. That changes the given tables of Seebeck coefficients and conductivities by 1% or less, with a coefficient's size taken as at least 86 μV/K and at most 500.", "A null Seebeck coefficient at one doping is where the Fermi level would lie over 0.5 eV beyond the gap, which wasn't calculated.", "The remaining notes are on the crystal's structure and ground state.", "Another structure of this formula, one from the Materials Project in space group Pnma, lies 10 meV per atom below the crystal."]}, "run_times": {"this_property": ["r²SCAN+SOC single point with band energies, 6 runs (14 atoms, 48 k-points): from 11 s (bands at 11 k-points) to 57 s (bands at 58 k-points) on 16 vCPUs, summing to 2.6 min.", "Gaussian-process model of a hybrid's correction to the bands, 3 runs: 2 to 3 s each on 4 vCPUs (AMD EPYC), summing to 7 s.", "HSE06+SOC single point with band energies, 2 runs (14 atoms, 24 k-points, light settings): 2.9 min (bands at 12 k-points) and 6.2 min (bands at 18 k-points) on 16 vCPUs (Intel Xeon).", "r²SCAN+SOC single point with band energies, 15 runs (14 atoms, 48 k-points): from 37 s to 6.4 min (both of those: bands at 118 k-points) on 16 vCPUs (Intel Xeon), summing to 31 min.", "BoltzTraP2, band interpolation and Boltzmann transport, 3 runs (14 atoms, 13 bands): from 20 s (976 irreducible k-points) to 27 s (1,944 irreducible k-points) on 4 vCPUs (AMD EPYC), summing to 72 s.", "BoltzTraP2, band interpolation and search for valleys (14 atoms, 13 bands, 182 irreducible k-points): 5 s on 4 vCPUs (AMD EPYC).", "Together these used 11 vCPU-hours."]}}